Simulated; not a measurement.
{"formula": "Mg14MnAl", "space_group": "P-6m2", "property": "magnetic ground state among collinear orders", "method": {"name": "r²SCAN", "program": "dft", "known_error": "On metals of V to Ni other than oxides and halides in our tests, it told rightly whether a magnet has a net moment or is an antiferromagnet in 82 of 96, made strong magnets' net moments 14% too large on average, and gave moments to 13 of 22 that have no magnetic order. Its competing phases and elements may have used any of our builds. Put on one zero, their energies agreed within 0.13 meV per atom in nine of ten, but about one magnetic run in fifty ended in another state."}, "notes": ["The moments are spins alone, and a site's is that within a sphere whose radius is about 0.4 of its atom's shortest bond.", "A label such as Mg2 counts that element's sites, in the structure's order.", "Moments that are too large can reverse the polarisation's sign, as they do in iron.", "In our tests r²SCAN made most magnetic metals' net moments too large, a few by over half. A weak moment can be several times too large, and even a large one may not be real."], "caution": "Some of these results are doubtful; see the notes after them.", "structure": {"cell": {"a": 6.273, "c": 10.085}, "sites": [["Mg", "2g", 0, 0, 0.2492], ["Mg", "3j", 0.8327, 0.1673, 0], ["Mg", "3k", 0.834, 0.166, 0.5], ["Mg", "6n", 0.4964, 0.5036, 0.2493], ["Mn", "1c", "1/3", "2/3", 0], ["Al", "1d", "1/3", "2/3", 0.5]], "relaxed_in": "r²SCAN", "starting_structure": "a calculated one from the Alexandria database"}, "values": {"magnetic_order": "ferromagnetic", "kind_of_order_is_decided_in_this_method": true, "net_moment_μB_per_formula_unit": 3.95, "magnetisation_T": 0.13, "site_moments_μB": {"Mg2": -0.05, "Mn": 4.28}, "spin_polarisation_at_fermi_level_percent": -17, "list_of_orders": [{"order": "spins opposed in none of the Mn–Mn pairs at 6.28 Å and all at 10.06 Å", "energy_meV_per_magnetic_atom": -5.4}, {"order": "parallel spins", "energy_meV_per_magnetic_atom": 0}, {"order": "spins opposed in 1/3 of the Mn–Mn pairs at 6.28 Å and all at 10.06 Å", "energy_meV_per_magnetic_atom": 23}, {"order": "spins opposed in 2/3 of the Mn–Mn pairs at 6.28 Å and none at 10.06 Å", "energy_meV_per_magnetic_atom": 25}]}, "ground_state": {"method": "r²SCAN", "program": "dft", "energy_above_hull_meV_per_atom": 68}, "notes_on_the_results": {"notes": ["By their coarse meshes of k-points, the list's energies can be several meV off.", "The polarisation is averaged over about 0.1 eV, and is negative since it favours the minority spin.", "This is the lowest state found from five collinear starts. The list's distances and energies, per Mn, are from rougher runs with fewer k-points, on the structure relaxed from parallel spins. With the two compared states relaxed and with the full k-points, the best other state lies 19.6 meV per Mn higher. The list leaves out further states, from +28 up."]}}